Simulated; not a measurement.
{"formula": "Cs2TaAt6", "space_group": "I4/mmm", "property": "electric field gradients and quadrupole couplings", "method": {"name": "r²SCAN+rVV10", "program": "dft", "known_error": "In our tests on 74 crystals, none a known magnet or with a U, 83 quadrupole couplings lay typically 10% from the measured ones, but small ones can be far off, and in four salts with nearly degenerate d orbitals Fe's Mössbauer splittings were mostly 1.6 to 3 times too large."}, "notes": ["The gradients are for atoms at rest. Vzz is the tensor's principal value of largest size. A coupling is the size of eQVzz/h, for the isotope's tabulated quadrupole moment Q (Stone, IAEA, INDC(NDS)-0833, 2021). A site's number counts its element's sites in the structure's order.", "Spin–orbit coupling is left out, which can move the gradients at and beside Ta and At. In our tests it moved some heavy elements' by next to nothing, and Bi's in Bi₂Se₃ by over half.", "We haven't compared a gradient at At1 and At2 with measurement, so the known error doesn't cover it.", "The gradients are those of the magnetic state, whose order, uneven filling of the orbitals or slight distortion can give a site a gradient or an asymmetry that the structure's symmetry forbids. Where it makes a site's atoms differ, the largest is given. An NQR line leaves out the hyperfine field of that order, which would split it.", "The remaining notes are on the crystal's structure and ground state.", "Nearly all the compounds of At from which the hull is built are copies of like elements' compounds, so a missing competing phase is likelier than usual.", "Spin–orbit coupling, left out unless a result names it, is strong in At. In our r²SCAN tests it raised four astatides' formation energies by 0.2 eV per At atom, lowered KAtF₄'s by as much, and narrowed the astatides' gaps by up to 0.9 eV.", "The ground state's band edges weren't searched for again with spin–orbit coupling, so its gap with that may be too wide. The ground state's two gaps alone don't show whether spin–orbit coupling has inverted the bands.", "The magnetic orders were compared without spin–orbit coupling, which is strong on Ta, and can change which is lowest.", "r²SCAN+rVV10 can choose the wrong magnetic order, or give one to a crystal that really has none."], "caution": "The crystal's structure or ground state is in some doubt; see the notes after the results.", "values": {"sites": {"Cs": {"Vzz_1e21_V_per_m2": -1.43, "asymmetry": 0.0, "Vzz_axis": "along c", "isotope": "133Cs", "quadrupole_coupling_size_MHz": 0.118, "highest_NQR_line_MHz": 0.025}, "Ta": {"Vzz_1e21_V_per_m2": 21.5, "asymmetry": 0.0, "isotope": "181Ta", "quadrupole_coupling_size_MHz": 1647, "highest_NQR_line_MHz": 353}, "At1": {"Vzz_1e21_V_per_m2": 61.1, "asymmetry": 0.0}, "At2": {"Vzz_1e21_V_per_m2": 67.4, "asymmetry": 0.33}}}, "structure": {"cell": {"a": 8.497, "c": 11.3}, "sites": [["Cs", "4d", 0, 0.5, 0.25], ["Ta", "2a", 0, 0, 0], ["At", "4e", 0, 0, 0.2532], ["At", "8h", 0.2425, 0.2425, 0]], "relaxed_in": "r²SCAN+rVV10", "starting_structure": "a guess, made by putting other elements into another crystal's structure, with its cell estimated from like compounds, by learned potentials and a fit to DFT's volumes"}, "ground_state": {"method": "r²SCAN+rVV10", "program": "dft", "energy_above_hull_meV_per_atom": 0, "magnetic_order": "antiferromagnetic", "kind_of_order_is_decided_in_this_method": false}, "notes_on_the_results": {"notes": ["The remaining notes are on the crystal's structure and ground state.", "The crystal's relaxation began in space group Fm-3m with 9 atoms in the primitive cell, and didn't keep that symmetry.", "The magnetic order is undecided, since the lowest states are too close to rank with confidence.", "Calculated moments can open a gap as narrow as this crystal's in one that is really a metal, as r²SCAN's do in TaSe₂, though a real gap may also be wider."]}, "run_times": {"this_property": ["r²SCAN+rVV10 single point with electric field gradients (18 atoms, 54 k-points, spin-polarised): 31 s on 16 vCPUs (Intel Xeon)."]}}